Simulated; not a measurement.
{"formula": "CaWO4·2H2O", "space_group": "C2/c", "property": "Bader charges", "method": {"name": "r²SCAN+rVV10, with Bader's analysis of the density", "program": "our DFT code", "known_error": "In our tests on over 100 crystals, our DFT code's and VASP's mean charges of an element differed by 0.01 e in the median, and by about 0.3 e at most, in perchlorates, where our DFT code's match a calculation with all the electrons."}, "notes": ["Sites are numbered by element in the order of the structure's list, and are given only where an element's atoms differ by 0.05 e or more.", "A Bader charge is not an oxidation state: in a salt it's usually smaller, and in an alloy it also counts how the atoms share the space.", "Our own script averages the atoms' charges, and gives any maximum of the density on a bond between two like atoms of a non-metal or metalloid to those atoms.", "The values leave out spin–orbit coupling.", "The remaining notes are on the crystal's structure and ground state.", "In a wide-gap oxide of Ti, V, Nb, Ta, Mo or W, the gap in r²SCAN+rVV10 is typically 0 to 15% below the measured edge of absorption, by our tests."], "structure": {"cell": {"a": 6.917, "b": 15.512, "c": 6.103, "beta": 121.79}, "sites": [["Ca", "4e", 0, 0.1811, 0.25], ["W", "4e", 0, 0.6651, 0.25], ["O", "8f", 0.1192, 0.2686, 0.6104], ["O", "8f", 0.2086, 0.0715, 0.5366], ["O", "8f", 0.2746, 0.1007, 0.0164], ["H", "8f", 0.221, 0.0091, 0.5222], ["H", "8f", 0.2364, 0.0812, 0.7095]], "relaxed_in": "r²SCAN+rVV10", "starting_structure": "a calculated one from the Open Quantum Materials Database"}, "values": {"mean_charges_e": {"Ca": 1.67, "W": 2.93, "O": -1.19, "H": 0.64}, "charges_of_unlike_sites_e": {"O1": -1.18, "O2": -1.29, "O3": -1.1}, "mean_basin_volumes_Å3": {"Ca": 12.0, "W": 11.5, "O": 18.1, "H": 1.7}}, "ground_state": {"method": "r²SCAN+rVV10", "program": "our DFT code", "energy_above_hull_meV_per_atom": 56, "magnetic_order": "none"}, "run_times": {"this_property": ["Our DFT code, r²SCAN+rVV10 single point with Bader charges (24 atoms, 144 k-points): 18 s on 16 vCPUs (Intel Xeon)."]}}